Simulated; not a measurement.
{"step": "Si–H → H in one of that atom's back bonds, in a cell of charge +1", "site": "a dangling bond on Si, backed by three Si (a model of the Pb1 centre)", "place": "1.0 Å into the Si from interface 2, Si(001) under Si₄O₅N₂", "stack": "Si₄O₅N₂ on Si(001)", "series": ["H that leaves one passivated site, to end in a back bond (at H122, a dangling bond on Si, backed by three Si (a model of the Pb1 centre)) in a stack of Si₄O₅N₂ on Si(001), by the charge"], "model": "The clean cell has 236 atoms and is 11.5 × 11.5 Å in the plane. It repeats 18 Å of Si and 11 Å of amorphous Si₄O₅N₂, with no vacuum. In the plane the Si has r²SCAN's lattice constant (a = 5.444 Å). The film is one small, fully bonded network of about 2.4 g/cm³, which stands in for the glass. The channel's atoms with one, two and three bonds to O or N number 4, 4 and 1 at interface 1, and 4, 5 and 3 at interface 2. The cell is one of 48 networks that were annealed by switching bonds under a model of springs, with six H atoms on chosen sorts of site. The learned potential PET-MAD relaxed the lowest, and r²SCAN chose among eight for a low energy, a clean gap, a small field in the channel and a usual density. The cell was aged until 47 anneals and pushes with PET-MAD proposed nothing that r²SCAN put 0.01 eV lower. r²SCAN then relaxed its atoms and its period. A real interface has many local structures, and this is only one.", "method": "Plane-wave PAW DFT in our DFT code, with waves that fade out about a cutoff of 510 eV and end at 561, the one k-point (¼, ¼, ¼) and 0.01 eV of Gaussian smearing. A model of springs sketched routes for this step, with its possible partners and the sides from which they meet. PET-MAD and another learned potential followed those, and proposed 4 routes. The meta-GGA r²SCAN took a single point at each one's top, and relaxed the ends of each, with all atoms free in a fixed lattice. It ran a climbing-image nudged elastic band of five inner images on 1 of them. The screened hybrid HSE06 then relaxed that route's ends and band again. The values in the double range-separated hybrid HISS are single points on HSE06's structures. A charge's periodic images are removed by this study's own solution of Komsa and Pasquarello's model for layered dielectrics. A band edge is the bulk's in the same functional, lined up by the potential in its layer. Every functional's start, top and end were solved with a search for lower electronic states. This is one step at one site of one model, and another mechanism can be lower. The energies have no vibrations, tunnelling or temperature.", "known_errors": "Against 10 measured activation energies of H₂'s reaction with dangling bonds and of the H's loss, with zero-point terms, HSE06 was 0.35 eV off on average (16% of their size). That missed our marks, but beat predicting no change between like cases. The others' mean misses were: HISS 0.36 eV (17%), r²SCAN 0.39 eV (18%). At the Si and Ge of a channel, its barriers counted from H₂ in the gas were on average 0.33 eV too low (21%), and its energies to free an H atom 0.48 eV too high (18%). Some of the measured barriers count from H₂ dissolved in the oxide, which could move that first error by 0.1 eV (6%) either way. Those are all in Si, SiGe, SiC or SiO₂, and no other material's, passivant's or step's energy was checked. In 162 cases drawn at random, a wider search from another seed found a top over 0.1 eV lower in r²SCAN for 11, by up to 1.05 eV (65% of its barrier). In 124 cases, VASP's r²SCAN barrier on the same structures differed by 0.01 eV on average (0.9%).", "notes": ["In HSE06 and r²SCAN the step between the relaxed ends differs from its name, as Si2–O233 also forms.", "In HSE06 and r²SCAN H237 ends on Si3 alone, and not midway in a bond.", "In HSE06, HISS and r²SCAN the start has a hole in the stack's own bands, or on atoms further from the site. Its energy then may depend on this thin cell, so no barrier or reaction energy uses it."], "conventions": "The reaction energy is the end's less the start's. Each is this route's own local minimum, with the reactants or the products side by side, and their lowest form can lie well under it. Atoms keep their numbers in the clean stack, but for added ones and the site's own H, which follow those, and z runs across the layers. Each near atom is given in one periodic image, so a bond may cross the cell's edge. An IAO charge is an atom's charge in our DFT code's intrinsic atomic orbitals. This thin cell's gap is wider than the bulk's, so it can hold a carrier on atoms that it would leave in a thick layer.", "bonds_in_HSE06": {"broken": ["Si2–Si3", "Si2–H237"], "formed": ["Si2–O233", "Si3–H237"]}, "reverse_barrier_eV": {"HSE06": 0.44, "HISS": 0.51, "r²SCAN": 0.4}, "eV over the neutral passivated site alone and a hole at the valence edge of Si": {"top": {"HSE06": 1.85, "HISS": 1.8, "r²SCAN": 2.01}, "end": {"HSE06": 1.41, "HISS": 1.29, "r²SCAN": 1.6}}, "paths": {"HSE06": {"distance_along_it_angstrom": [0.0, 0.53, 1.16, 1.69, 2.39, 3.07, 3.87], "uncorrected_energy_eV": [0.0, 0.13, 1.02, 1.49, 1.29, 1.12, 1.04], "lengths_angstrom": {"Si2–Si3": [2.33, 2.31, 2.39, 2.77, 3.22, 3.45, 3.47], "Si2–O233": [3.06, 3.04, 2.91, 2.64, 2.14, 1.89, 1.88], "Si2–H237": [1.47, 1.47, 1.48, 1.55, 1.76, 1.98, 2.21], "Si3–H237": [3.01, 2.7, 2.07, 1.74, 1.53, 1.48, 1.48]}}, "r²SCAN": {"distance_along_it_angstrom": [0.0, 0.77, 1.67, 2.23, 2.77, 3.22, 3.79], "uncorrected_energy_eV": [0.0, 0.37, 1.62, 1.46, 1.32, 1.26, 1.22], "lengths_angstrom": {"Si2–Si3": [2.33, 2.3, 2.79, 3.15, 3.39, 3.43, 3.46], "Si2–O233": [3.04, 3.01, 2.61, 2.22, 1.92, 1.91, 1.89], "Si2–H237": [1.47, 1.48, 1.56, 1.71, 1.9, 1.99, 2.18], "Si3–H237": [3.01, 2.45, 1.73, 1.54, 1.49, 1.48, 1.48]}}}, "hydrogen's_vibrations_in_r²SCAN": {"moving_atoms_with_all_others_held": ["H237"], "harmonic_modes_per_cm": {"start": [588, 728, 2270], "top": [499, 656, 1867], "end": [754, 817, 2139]}, "note": "The top's unstable mode needs atoms that are held here, so it isn't among these, and the top's zero-point term keeps a mode too many.", "zero_point_energy_to_add_eV": {"barrier": {"H": -0.035, "D": -0.025}, "reverse_barrier": {"H": -0.043, "D": -0.03}, "reaction_energy": {"H": 0.008, "D": 0.005}}}, "rates": {"about": "Estimates as (kT/h) exp(−barrier/kT), with any zero-point term above, and with no entropy or tunnelling. They are for atoms that already lie as at that end, so the supply of a reactant isn't in them. A barrier under 0.15 eV has none, nor has a path with no top between its ends, or an end that is held or that lies over a dip. The isotope ratio is from the harmonic partition functions of the modes above. An error of 0.1 eV is a factor of 18 at 125 °C, and of 6 at 400 °C.", "reverse at 125 °C": {"log10_per_second": {"HSE06": 7.9, "HISS": 7.0, "r²SCAN": 8.4}, "spread_in_decades": 1.4, "rate_over_that_with_D_for_every_moving_H": 1.3}, "reverse at 400 °C": {"log10_per_second": {"HSE06": 10.2, "HISS": 9.7, "r²SCAN": 10.5}, "spread_in_decades": 0.8, "rate_over_that_with_D_for_every_moving_H": 1.1}}, "electrons_in_HSE06": {"gap of Si, eV": 1.13, "start": {"iao_charges": {"H237": -0.06, "Si2": 0.04, "Si3": 1.41}, "hirshfeld_spins": {"Si30": 0.02, "Si10": 0.02, "Si12": 0.02, "Si4": 0.02}}, "top": {"iao_charges": {"H237": -0.07, "Si2": 0.22, "Si3": 1.6}, "hirshfeld_spins": {"Si2": 0.43, "Si3": 0.12}, "localised orbitals over the valence edge of Si": [{"eV": 0.47, "spin": "down", "filling": 0.0, "largest_shares": {"Si2": 0.31, "H237": 0.11, "Si3": 0.09}}]}, "end": {"iao_charges": {"H237": -0.21, "Si2": 0.39, "Si3": 1.57}, "hirshfeld_spins": {"Si2": 0.54}, "localised orbitals over the valence edge of Si": [{"eV": 0.85, "spin": "down", "filling": 0.0, "largest_shares": {"Si2": 0.4, "Si11": 0.07, "Si10": 0.06}}]}}, "ends_in_HSE06": {"start": [{"atom": "H237", "bonds_angstrom": {"Si2": 1.47}}, {"atom": "Si2", "bonds_angstrom": {"H237": 1.47, "Si3": 2.33, "Si10": 2.33, "Si11": 2.345}, "bond_angles_degrees": [102.2, 104.6, 107.5, 110.2, 113.4, 117.7]}, {"atom": "Si3", "bonds_angstrom": {"O232": 1.601, "O121": 1.617, "O120": 1.629, "Si2": 2.33}, "bond_angles_degrees": [96.9, 106.0, 108.9, 111.8, 114.5, 118.4]}], "end": [{"atom": "H237", "bonds_angstrom": {"Si3": 1.483}}, {"atom": "Si2", "bonds_angstrom": {"O233": 1.881, "Si11": 2.356, "Si10": 2.376}, "bond_angles_degrees": [105.2, 112.7, 113.6]}, {"atom": "Si3", "bonds_angstrom": {"H237": 1.483, "O232": 1.583, "O121": 1.593, "O120": 1.615}, "bond_angles_degrees": [102.6, 107.3, 108.0, 109.3, 109.8, 119.6]}]}, "near_atoms_in_HSE06_angstrom": {"start": {"H237": [-1.19, 0.25, -0.33], "Si2": [-0.67, 0.02, 1.02], "Si3": [1.64, -0.02, 0.66], "O232": [1.97, 0.87, -0.63], "O121": [2.21, -1.53, 0.61], "O208": [-0.6, 0.03, -2.66], "O120": [2.62, 0.52, 1.85], "Si11": [-1.14, -2.04, 2.04], "Si10": [-1.13, 1.85, 2.39], "O195": [0.55, 2.33, -2.21], "Si159": [-1.06, -1.49, -2.92], "Si184": [2.05, 2.06, -1.7], "N133": [-2.4, -1.79, -1.88], "O233": [-3.58, -0.28, 0.15], "Si166": [-0.21, 1.46, -3.33], "Si172": [-3.49, -0.53, -1.46], "O214": [-3.05, 0.87, -2.15], "Si14": [2.53, -2.33, 2.04], "Si12": [2.59, 2.11, 2.29], "Si23": [0.71, -2.01, 3.51], "O221": [3.9, -1.01, -1.45], "Si22": [0.74, 2.0, 3.74], "Si30": [0.76, -0.05, 4.88], "Si20": [-3.09, -2.01, 3.42], "Si8": [-5.02, -0.12, 0.98]}, "top, those over 0.1 Å from the start": {"H237": [0.0, 0.0, 0.0], "Si2": [-1.07, -0.05, 1.13], "O121": [2.05, -1.55, 0.58], "O120": [2.41, 0.51, 1.87], "Si11": [-1.15, -2.15, 2.08]}, "end, those over 0.1 Å from the start": {"H237": [0.54, 0.22, 1.29], "Si2": [-1.61, -0.08, 0.89], "Si3": [1.85, 0.02, 0.61], "O232": [1.81, 0.83, -0.74], "O120": [3.03, 0.59, 1.56], "Si11": [-1.24, -2.12, 2.01], "Si10": [-1.27, 1.81, 2.3], "O195": [0.57, 2.42, -2.29], "O233": [-3.36, -0.2, 0.21], "Si12": [2.67, 2.09, 2.21], "O221": [3.97, -0.99, -1.36], "Si22": [0.72, 1.86, 3.56], "Si8": [-4.97, -0.06, 1.05]}}, "other_routes_in_r²SCAN": ["Its end relaxed to the start's bonds, or most of the way.", "Its end relaxed to the start's bonds, or most of the way."], "run_times": ["r²SCAN relaxation in our DFT code (236 atoms): 60 s on 16 vCPUs (AMD EPYC).", "r²SCAN single point with a search for lower states in our DFT code, 4 runs (236 atoms): 93 to 313 s each on 16 vCPUs (AMD EPYC, Intel Xeon).", "sketches of the reaction's routes from a model of springs: 4 s on 2 vCPUs (AMD EPYC).", "searches for saddles and their ends with a learned potential, and not DFT (236 atoms): 24 s on one shared H100.", "r²SCAN single point in our DFT code, 4 runs (236 atoms): 70 to 214 s each on 16 vCPUs (AMD EPYC, Intel Xeon).", "r²SCAN relaxation of a reaction's end in our DFT code, 7 runs (236 atoms): 119 to 796 s each on 16 vCPUs (AMD EPYC, Intel Xeon).", "search of the reaction's routes with the learned potential PET-MAD (236 atoms): 557 s on 16 vCPUs (AMD EPYC).", "r²SCAN elastic band in our DFT code (236 atoms): 4,268 s on 16 vCPUs (Intel Xeon).", "HSE06 relaxation in our DFT code (236 atoms): 245 s on 16 vCPUs (AMD EPYC).", "HSE06 single point with a search for lower states in our DFT code (236 atoms): 29 s on one H200.", "HSE06 relaxation of a reaction's end in our DFT code, 2 runs (236 atoms): 652 to 1,263 s each on 16 vCPUs (AMD EPYC 9755, Intel Xeon Platinum 8488C).", "HSE06 elastic band in our DFT code (236 atoms): 4,122 s on 32 vCPUs (AMD EPYC).", "HSE06 single point with a search for lower states in our DFT code, 3 runs (236 atoms): 524 to 1,003 s each on 32 vCPUs (AMD EPYC, Intel Xeon).", "HISS single point with a search for lower states in our DFT code, 3 runs (236 atoms): 605 to 938 s each on 32 vCPUs (AMD EPYC, Intel Xeon).", "HISS single point with a search for lower states in our DFT code (236 atoms): 48 s on one H200.", "r²SCAN displacements of hydrogen in our DFT code, 3 runs (236 atoms): 252 to 450 s each on 16 vCPUs (AMD EPYC, Intel Xeon)."]}